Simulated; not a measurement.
{"formula": "PbTaSe2", "space_group": "P-6m2", "property": "optical response and colour of a metal", "method": {"name": "r²SCAN", "program": "dft", "known_error": "In our tests on 21 metals, its reflectance near 633 nm missed the measured one by 4 percentage points in the median, but by 19 to 28 in copper, TiN and AuAl₂, and in an earlier test by 38 in VN."}, "notes": ["The spectrum is that of independent particles, without local fields or spin–orbit coupling. The free electrons' damping isn't calculated, but taken as 0.1 eV. The transitions between bands are smeared by 0.1 eV, and their lifetimes, which would smooth peaks and dips, are left out.", "A reflectance is a flat surface's at normal incidence, and the colour is that of its mirror reflection in daylight. They and ε are means over polarisations. The film is free-standing and has that mean ε, and the sunlight is AM1.5G. The sphere is far smaller than the wavelength, and a value for a range is a mean over photon energy. The dip is the lowest clear local minimum from 390 to 750 nm, and its place is only rough.", "The lowest plasmon is taken as the first energy at which ε₁ rises through zero with an ε₂ under 2, or under 5 if that zero is sharp. The strongest peak of energy loss can lie far higher. Over 8 eV ε₁ often grazes zero, so the plasmon can be many eV wide, and another zero could have counted. Its energy hasn't been tested against measurement."], "structure": {"cell": {"a": 3.468, "c": 9.415}, "sites": [["Pb", "1a", 0, 0, 0], ["Ta", "1d", "1/3", "2/3", 0.5], ["Se", "2g", 0, 0, 0.325]], "relaxed_in": "r²SCAN", "starting_structure": "a measured one from the Crystallography Open Database"}, "values": {"unscreened_plasma_energy_of_free_electrons_eV": 4.45, "least_unscreened_plasma_energy_over_polarisations_eV": 2.58, "polarisation_of_plasmon_and_onset": "across c", "lowest_plasmon_eV": 18.27, "interband_onset_eV": null, "reflectance_percent": {"450 nm": 35, "550 nm": 38, "633 nm": 37, "650 nm": 38}, "permittivity_at_633_nm": {"ε1": 2.6, "ε2": 9.3}, "dip_in_reflectance": {"wavelength_nm": 460, "reflectance_percent": 35}, "interband_ε2": {"0.5 eV": 14, "0.75 eV": 14, "1 eV": 7.9, "1.25 eV": 4.7, "1.5 eV": 18, "2 eV": 9.0, "3 eV": 9.8, "5 eV": 12}, "colour_CIELAB": {"L*": 68, "a*": -2, "b*": 1, "C*": 2}, "sunlight_absorbed_by_an_opaque_piece_percent": 53, "daylight_through_a_10_nm_film_percent": 44, "width_of_hyperbolic_range_eV": 0.39, "absorption_of_a_small_sphere_in_water_um2_per_um3": {"400 to 700 nm": 17, "700 to 1350 nm": 8.5}, "mean_interband_ε2_from_800_to_2500_nm": 11}, "ground_state": {"method": "r²SCAN", "program": "dft", "energy_above_hull_meV_per_atom": 0, "magnetic_order": "none"}, "notes_on_the_results": {"notes": ["The free electrons' plasma energy is 4.45 eV (5.1 across c and 2.6 along c). The plasmon is given for light polarised across c, where the crystal conducts best. That polarisation's ε₁ first rises through zero at 1.30 eV, but with an ε₂ of 8.7 that is too damped to count as a plasmon. The lowest zero that is sharp, or has little loss, is the plasmon at 18.27 eV.", "Up to 8 eV, the mean ε₂ of the transitions between bands has local peaks of 17 at 1.5 eV and 14 at 4.8 eV. For light polarised across c, the ε₂ of the transitions between bands is already over 1 at 0.3 eV, the lowest energy that is looked at, so no onset is given. A clear window, in which it stays under 1 just above the plasmon, is looked for only where the plasmon lies under 5 eV.", "At 633 nm, by axis, ε is 1.3 + 11i across c and 5.1 + 6.6i along c. Depending on the polarisation, it reflects 41% across c and 29% along c, a contrast of 12 points.", "Between 0.5 and 5 eV, a small sphere of it in water absorbs with its most prominent peak at 3.88 eV, where its cross-section for each volume is 37 μm² per μm³ and ε is 0.27 + 5.7i for the polarisation that absorbs most. The sphere's plasmon needs ε₁ near −3.5 and a small ε₂.", "From 0.82 eV to 1.21 eV the crystal is hyperbolic: ε₁ is negative for one polarisation and positive for another, and in both larger in size than ε₂. The loss matters least at 1.04 eV, where ε is −19 + 11i across c and 9.8 + 3.7i along c. Its lower end is set by the positive ε₁, and just beyond it ε is 5.9 + 6.0i along c. Its upper end is set by the negative ε₁, and just beyond it ε is −5.8 + 6.5i across c."]}, "run_times": {"this_property": ["r²SCAN single point with independent-particle optics (4 atoms, 735 k-points, 33 empty bands): 18 min on 4 vCPUs (AMD EPYC)."]}}